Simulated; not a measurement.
{"formula": "Ba2Mg3GaSn4", "space_group": "P-4m2", "property": "Bader charges", "method": {"name": "r²SCAN, with Bader's analysis of the density", "program": "our DFT code", "known_error": "In our tests on over 100 crystals, our DFT code's and VASP's mean charges of an element differed by 0.01 e in the median, and by about 0.3 e at most, in perchlorates, where our DFT code's match a calculation with all the electrons."}, "notes": ["Sites are numbered by element in the order of the structure's list, and are given only where an element's atoms differ by 0.05 e or more.", "A Bader charge is not an oxidation state: in a salt it's usually smaller, and in an alloy it also counts how the atoms share the space.", "Our own script averages the atoms' charges, and gives any maximum of the density on a bond between two like atoms of a non-metal or metalloid to those atoms.", "Electrons between the atoms, as in an electride, count as an atom's unless the density has a maximum there.", "The values leave out spin–orbit coupling."], "structure": {"cell": {"a": 4.944, "c": 11.789}, "sites": [["Ba", "2g", 0, 0.5, 0.2473], ["Mg", "1a", 0, 0, 0], ["Mg", "2g", 0, 0.5, 0.6321], ["Ga", "1b", 0.5, 0.5, 0], ["Sn", "1c", 0.5, 0.5, 0.5], ["Sn", "1d", 0, 0, 0.5], ["Sn", "2g", 0, 0.5, 0.8718]], "relaxed_in": "r²SCAN", "starting_structure": "a calculated one from the Alexandria database"}, "values": {"mean_charges_e": {"Ba": 1.25, "Mg": 1.44, "Ga": -0.18, "Sn": -1.66}, "charges_of_unlike_sites_e": {"Sn1": -1.54, "Sn2": -1.53, "Sn3": -1.78}, "mean_basin_volumes_Å3": {"Ba": 30.0, "Mg": 8.3, "Ga": 24.7, "Sn": 44.6}}, "ground_state": {"method": "r²SCAN", "program": "our DFT code", "energy_above_hull_meV_per_atom": 41, "magnetic_order": "none"}, "run_times": {"this_property": ["Our DFT code, r²SCAN single point with Bader charges (10 atoms, 294 k-points): 33 s on 4 vCPUs (AMD EPYC)."]}}